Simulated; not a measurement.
{"formula": "Rb3BS3", "space_group": "P2_1/c", "property": "band gap", "method": {"name": "HSE06, without phonons or spin–orbit coupling, but for the values that name the coupling", "program": "dft", "known_error": "In our tests on 150 semiconductors to which it gave 1 to 4 eV, HSE06 missed the measured gap by 0.3 eV on average, and was up to about 1 eV too narrow in ionic ones."}, "notes": ["HSE06's band edges were sought on its k-mesh, at points where the ground state's bands lie at or near their edges, and where its own levels pointed to a narrower gap. So a place that symmetry doesn't fix is usually taken from those bands, and is only rough.", "Coordinates of k are in the reciprocal axes of the conventional cell."], "caution": "The crystal's structure or ground state is in some doubt; see the notes after the results.", "values": {"band_gap_eV": 3.7, "gap_type": "indirect", "valence_top_at": "near k = (0.18, 0.02, −0.23)", "conduction_bottom_at": "zone-boundary point k = (0.5, 0.5, −0.5)", "least_direct_gap_eV": 3.73, "least_direct_gap_at": "near k = (0.5, 0.44, −0.11)", "band_gap_with_spin_orbit_eV": 3.7}, "structure": {"cell": {"a": 10.107, "b": 6.345, "c": 13.029, "beta": 103.33}, "sites": [["Rb", "4e", 0.0364, 0.222, 0.3588], ["Rb", "4e", 0.2574, 0.6494, 0.4931], ["Rb", "4e", 0.4009, 0.0619, 0.2996], ["B", "4e", 0.2331, 0.1199, 0.6274], ["S", "4e", 0.0827, 0.2136, 0.1179], ["S", "4e", 0.2814, 0.5735, 0.2349], ["S", "4e", 0.3409, 0.1536, 0.5334]], "relaxed_in": "r²SCAN+rVV10", "starting_structure": "a measured one from the Crystallography Open Database"}, "ground_state": {"method": "r²SCAN+rVV10", "program": "dft", "energy_above_hull_meV_per_atom": 0, "band_gap_eV": 2.97, "magnetic_order": "none"}, "notes_on_the_results": {"notes": ["Spin–orbit coupling doesn't change the gap in r²SCAN on this structure, and so is taken not to change HSE06's.", "The remaining notes are on the crystal's structure and ground state.", "Learned potentials relaxed some other structures of this formula and put them higher, and DFT didn't calculate them, so one may still be lower."]}, "run_times": {"this_property": ["HSE06 single point with band energies (28 atoms, 12 k-points, bands at 9 k-points): 47 s on 32 vCPUs (AMD EPYC).", "r²SCAN single point (28 atoms, 12 k-points): 15 s on 4 vCPUs (AMD EPYC).", "r²SCAN single point (28 atoms, 50 k-points): 14 s on 16 vCPUs (AMD EPYC).", "r²SCAN single point with band energies, 5 runs (28 atoms, 12 k-points): from 10 s (bands at 17 k-points) to 18 s (bands at 54 k-points) on 16 vCPUs (AMD EPYC), summing to 72 s.", "r²SCAN+SOC single point with band energies (28 atoms, 12 k-points, with a search for the band edges over many further k-points): 33 s on 16 vCPUs (AMD EPYC).", "Together these used 58 vCPU-minutes.", "Of these, the runs added for a study of the band edges with spin–orbit coupling (methods run: r²SCAN, r²SCAN+SOC) used 33 vCPU-minutes.", "A calculation may also rest on runs that weren't added for it."]}}